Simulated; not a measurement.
{"formula": "TiCl2", "space_group": "P-3m1", "property": "orbital make-up of the electronic states", "method": {"name": "r²SCAN+U+rVV10 (U = 1.4 eV on Ti), with Löwdin's projections of the states", "program": "our DFT code", "known_error": "In our tests on eleven compounds of Cr to Ni, VASP's U, which acts on other orbitals than our DFT code's, gave the d states 1 to 9 points more of the valence edge, in one made the lowest empty state another band's, and moved the d states' centre up by up to 0.4 eV and the anion's p down by up to 0.6 in the five where those were compared, while another choice of orbitals often changes a share by 10 to 60% of itself."}, "notes": ["Our DFT code projects the states on free atoms' orbitals, made orthogonal by Löwdin's method, and our own script averages over energy, so counts and shares are approximate.", "A shell's centre is the mean energy of the middle 80% of its filled states, over all its element's atoms, and its marks are the means around their 10% and 90% points. Its count includes its share of the bonds, so a formally empty shell has one too.", "Energies are from the valence-band top, and states are counted down to −17 eV. A shell may have gaps between its marks, so its centre is a mean and needn't be a level. Weight in a distant band can pull a mark far out, and the centre too.", "The U lowers the filled states of the shell that it acts on and raises the empty ones, so these figures depend on its size.", "The shares of the highest filled and the lowest empty state are means over any states that are degenerate with them. Those within 0.3 eV can differ, since a flatter band nearby can outweigh that state.", "The rest of the states lies in shells that aren't named, such as most elements' outer s, or in no orbital, as between the atoms. Most metals' empty p shells aren't projected on, so their neighbours' counts and shares take in part of that weight.", "The remaining notes are on the crystal's structure and ground state.", "In our tests on five chlorides and bromides, the gap in r²SCAN with a U was up to 1.5 eV too narrow.", "r²SCAN+U+rVV10 can choose the wrong magnetic order, or give one to a crystal that really has none."], "caution": "The crystal's structure or ground state is in some doubt; see the notes after the results.", "values": {"filled_shells": {"Ti 3d": {"electrons_per_atom": 2.7, "centre_eV": -1.43, "lower_mark_eV": -6.2, "upper_mark_eV": -0.1}, "Cl 3p": {"electrons_per_atom": 5.5, "centre_eV": -4.6, "lower_mark_eV": -5.8, "upper_mark_eV": -3.7}}, "shares_within_0.3_eV_of_the_valence_band_top_percent": {"Ti 3d": 90, "Cl 3p": 9, "the rest": 2}, "shares_within_0.3_eV_of_the_conduction_band_bottom_percent": {"Ti 3d": 93, "Cl 3p": 4, "the rest": 3}, "shares_of_the_highest_filled_state_percent": {"Ti 3d": 92, "Cl 3p": 7, "the rest": 1}, "shares_of_the_lowest_empty_state_percent": {"Ti 3d": 91, "Cl 3p": 4, "the rest": 5}}, "structure": {"cell": {"a": 3.705, "c": 5.792}, "sites": [["Ti", "1a", 0, 0, 0], ["Cl", "2d", "1/3", "2/3", 0.2416]], "relaxed_in": "r²SCAN+U+rVV10 (U = 1.4 eV on Ti)", "starting_structure": "a calculated one from the Materials Project"}, "ground_state": {"method": "r²SCAN+U+rVV10", "program": "our DFT code", "energy_above_hull_meV_per_atom": 0, "magnetic_order": "antiferromagnetic", "kind_of_order_is_decided_in_this_method": false}, "notes_on_the_results": {"notes": ["The remaining notes are on the crystal's structure and ground state.", "The crystal's relaxation moved far from the starting structure.", "The lowest calculated mixture of competing phases rests on the fitted energy of Ti, with which that metal's compounds are usually off by 0.1 eV for each of its atoms, and seldom by over 0.3. Alloys and other metal-rich compounds of Ti are left out in r²SCAN+U+rVV10, and one of them might lower the mixture.", "The magnetic order is undecided, since the states that were compared may fill their orbitals differently.", "In its magnetic order, a distortion strains the crystal by up to 0.6%, which is averaged out in the structure that is given.", "The electrons with a U may settle in several states, and this is the lowest that a search found in this cell."]}, "run_times": {"this_property": ["Our DFT code, r²SCAN+U+rVV10 single point with density of states (6 atoms, 140 k-points, 1,350-point k-mesh for the density of states, spin-polarised): 28 s on 16 vCPUs (AMD EPYC)."]}}